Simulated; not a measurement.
{"formula": "La2YbNbO6", "space_group": "P2_1/c", "property": "magnetic ground state among collinear orders", "method": {"name": "r²SCAN", "program": "dft", "known_error": "On insulators without a U in our tests, it told rightly whether a magnet has a net moment or is an antiferromagnet in 124 of 135, missed measured ordered moments by 0.4 μB on average, and gave an order to 9 of 22 that really have none. Its competing phases and elements may have used any of our builds. Put on one zero, their energies agreed within 0.13 meV per atom in nine of ten, but about one magnetic run in fifty ended in another state."}, "notes": ["The moments are spins alone, and a site's is that within a sphere whose radius is about 0.4 of its atom's shortest bond. That holds only a third to three quarters of a 4d or 5d ion's spin.", "The values with spin–orbit coupling rest on a further run, with no atom moved and the spins started along c. All the others leave it out.", "r²SCAN binds trivalent Yb too weakly, by about 0.6 eV for each Yb atom beyond its usual error, and divalent YbCl₂ by 0.4, in our tests against measurement.", "r²SCAN puts ytterbium's filled 4f states too high, so the real gap may be much wider than r²SCAN's.", "With spin–orbit coupling a gap in r²SCAN is usually too narrow, so it needn't be nearer the real one than the gap without."], "caution": "Some of these results are doubtful; see the notes after them.", "structure": {"cell": {"a": 5.808, "b": 5.919, "c": 10.06, "beta": 124.99}, "sites": [["La", "4e", 0.2647, 0.0613, 0.7518], ["Yb", "2a", 0, 0, 0], ["Nb", "2d", 0.5, 0, 0.5], ["O", "4e", 0.1489, 0.0332, 0.2626], ["O", "4e", 0.259, 0.681, 0.0533], ["O", "4e", 0.381, 0.2096, 0.0642]], "relaxed_in": "r²SCAN", "starting_structure": "a calculated one from the Open Quantum Materials Database"}, "values": {"magnetic_order": "ferromagnetic", "kind_of_order_is_decided_in_this_method": false, "net_moment_μB_per_formula_unit": 1.0, "magnetisation_T": 0.082, "site_moments_μB": {"La": 0.03, "Yb": -0.11, "Nb": 0.46}, "with_spin_orbit": {"sizes_of_spin_moments_μB": {"Nb": 0.49}, "net_spin_moment_μB_per_formula_unit": 1.06}, "without_it_on_the_same_k_points": {"sizes_of_spin_moments_μB": {"Nb": 0.45}, "net_spin_moment_μB_per_formula_unit": 1.0}, "list_of_orders": [{"order": "parallel spins", "energy_meV_per_magnetic_atom": 0}, {"order": "spins opposed in all of the Nb–Nb pairs at 5.81 Å, none at 5.84 Å and none at 5.92 Å", "energy_meV_per_magnetic_atom": 0.3}, {"order": "spins opposed in none of the Nb–Nb pairs at 5.81 Å, half at 5.84 Å and none at 5.92 Å", "energy_meV_per_magnetic_atom": 0.6}, {"order": "spins opposed in none of the Nb–Nb pairs at 5.81 Å, all at 5.84 Å and none at 5.92 Å", "energy_meV_per_magnetic_atom": 1.1}]}, "ground_state": {"method": "r²SCAN", "program": "dft", "energy_above_hull_meV_per_atom": 68}, "notes_on_the_results": {"notes": ["By their coarse meshes of k-points, the list's energies can be several meV off.", "The magnetic order is undecided, since the lowest states are too close to rank with confidence. One of them has opposed spins and no net moment, and the values are for another.", "This is the lowest state found from nine collinear starts. The list's distances and energies, per Nb, are from rougher runs with fewer k-points, on the structure relaxed from parallel spins. With the full k-points, and relaxed only where that promised a gain, the best other state lies 0.3 meV per Nb higher. The gap depends on the order: in r²SCAN and on the same k-points, another state, with opposed spins and no net moment, has a gap that is 0.17 eV wider. The list leaves out further states, from +1.5 up."]}}